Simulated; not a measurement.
{"formula": "Ta4N5", "space_group": "I4/m", "property": "optical response and colour of a metal", "method": {"name": "r²SCAN", "program": "dft", "known_error": "In our tests on 21 metals, its reflectance near 633 nm missed the measured one by 4 percentage points in the median, but by 19 to 28 in copper, TiN and AuAl₂, and in an earlier test by 38 in VN."}, "notes": ["The spectrum is that of independent particles, without local fields or spin–orbit coupling. The free electrons' damping isn't calculated, but taken as 0.1 eV. The transitions between bands are smeared by 0.1 eV, and their lifetimes, which would smooth peaks and dips, are left out.", "A reflectance is a flat surface's at normal incidence, and the colour is that of its mirror reflection in daylight. They and ε are means over polarisations. The film is free-standing and has that mean ε, and the sunlight is AM1.5G. The sphere is far smaller than the wavelength, and a value for a range is a mean over photon energy.", "The lowest plasmon is taken as the first energy at which ε₁ rises through zero with an ε₂ under 2, or under 5 if that zero is sharp. The strongest peak of energy loss can lie far higher."], "values": {"unscreened_plasma_energy_of_free_electrons_eV": 5.39, "least_unscreened_plasma_energy_over_polarisations_eV": 2.97, "polarisation_of_plasmon_and_onset": "along c", "lowest_plasmon_eV": 3.05, "interband_onset_eV": 0.8, "width_of_clear_window_above_plasmon_eV": 0.0, "reflectance_percent": {"450 nm": 57, "550 nm": 66, "633 nm": 68, "650 nm": 68}, "permittivity_at_633_nm": {"ε1": -1.3, "ε2": 28}, "interband_ε2": {"0.5 eV": 1.0, "0.75 eV": 2.1, "1 eV": 8.0, "1.25 eV": 15, "1.5 eV": 26, "2 eV": 26, "3 eV": 6.8, "5 eV": 6.0}, "plasmonic_quality_−ε1/ε2_at_633_nm": 0.05, "colour_CIELAB": {"L*": 85, "a*": -3, "b*": 8, "C*": 8}, "sunlight_absorbed_by_an_opaque_piece_percent": 36, "daylight_through_a_10_nm_film_percent": 20, "width_of_hyperbolic_range_eV": 0.81, "absorption_of_a_small_sphere_in_water_um2_per_um3": {"400 to 700 nm": 27, "700 to 1350 nm": 2.1}, "mean_interband_ε2_from_800_to_2500_nm": 10}, "structure": {"cell": {"a": 6.866, "c": 4.264}, "sites": [["Ta", "8h", 0.1055, 0.2829, 0], ["N", "2a", 0, 0, 0], ["N", "8h", 0.1915, 0.5918, 0]], "relaxed_in": "r²SCAN", "starting_structure": "a calculated one from the Materials Project"}, "ground_state": {"method": "r²SCAN", "program": "dft", "energy_above_hull_meV_per_atom": 52, "magnetic_order": "none"}, "notes_on_the_results": {"notes": ["The free electrons' plasma energy is 5.39 eV (3.0 across c and 8.3 along c). The plasmon is given for light polarised along c, where the crystal conducts best. With the transitions between bands, the lowest plasmon lies at 3.05 eV, where that polarisation's ε₁ rises through zero and ε₂, with the free electrons' part, is 2.0. By axis, the lowest plasmons are: none under 8 eV (a zero at 0.56 eV is too damped) across c and 3.05 eV along c.", "Up to 8 eV, the mean ε₂ of the transitions between bands has a local peak of 28 at 1.8 eV. For light polarised along c, the ε₂ of the transitions between bands first reaches 1 at 0.80 eV. It is over 1 at the plasmon, so no clear window, in which it would stay under 1, opens there.", "At 633 nm, by axis, ε is 3.2 + 39i across c and −10 + 4.9i along c. Depending on the polarisation, it reflects 63% across c and 79% along c, a contrast of 16 points.", "Between 0.5 and 5 eV, a small sphere of it in water absorbs with its most prominent peak at 2.68 eV, where its cross-section for each volume is 49 μm² per μm³ and ε is −2.9 + 2.4i for the polarisation that absorbs most. The sphere's plasmon needs ε₁ near −3.5 and a small ε₂.", "From 0.61 eV to 1.42 eV the crystal is hyperbolic: ε₁ is negative for one polarisation and positive for another, and in both larger in size than ε₂. The loss matters least at 0.76 eV, where ε is 19 + 4.9i across c and −106 + 16i along c. Its lower end is set by the positive ε₁, where ε is 4.9 + 5.2i across c. Its upper end is set by the positive ε₁, where ε is 33 + 34i across c."]}, "run_times": {"this_property": ["r²SCAN single point with independent-particle optics (9 atoms, 640 k-points, 54 empty bands): 19 min on 4 vCPUs (AMD EPYC)."]}}